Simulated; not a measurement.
{"title": "On BaF₂(111), one Ba atom takes 2 PMe₃", "sort": "ligand addition", "process": "A model of a step in thermal atomic layer etching. Materials and reagents are varied systematically, so this pair needn't be a known or workable etch.", "surface": "BaF₂(111). The reacting atom is one of the top Ba atoms, chosen for its low coordination. It starts with 7 F as neighbours, of which no F is terminal.", "notation": "Each energy is that of its equation's right side less the left, so it's negative where energy is released. What isn't in square brackets is a gas. PMe₃ is trimethylphosphine.", "series": [{"series": "On fluorides and fluorinated surfaces, a metal atom takes 2 PMe₃", "what_changes": "the surface", "here": "BaF₂(111)"}, {"series": "On the (111) face of a fluorite difluoride, a metal atom takes 2 PMe₃", "what_changes": "the compound", "here": "BaF₂"}, {"series": "On BaF₂(111), one Ba atom takes 2 of a neutral base", "what_changes": "the ligand", "here": "PMe₃"}, {"series": "On BaF₂(111), one Ba atom takes one PMe₃ after another", "what_changes": "their number", "here": 2}], "method": {"slab": "The slab was cut from the crystal, at r²SCAN+rVV10's lattice, as a stoichiometric and nonpolar one whose ending the learned potential PET-MAD chose. Both its sides were relaxed in r²SCAN+rVV10 before its lowest atoms were held. For this record DFT relaxed all but the 18 held atoms of the slab's 81 (Ba₂₇F₅₄), in a periodic cell of 13.07 by 13.07 Å at 60° (1.48 nm²) that is 27.5 Å high.", "dft": "Plane-wave PAW DFT in our DFT code, with a cutoff of 570 eV (around which the plane waves fade out), the Γ point alone, Gaussian smearing of 0.02 eV and a dipole correction. Each gas is one molecule in a box, at the same cutoff. Structures were converged on r²SCAN+rVV10's own forces, to 0.03 eV/Å unless a doubt says otherwise, by our optimiser, in which a learned potential only chooses the next point. Each energy is then a single point with a search for lower electronic states, magnetic ones included. The values in HSE06-D3(BJ), rev-vdW-DF2, RPBE and ωB97M-V are such single points on r²SCAN+rVV10's structures, and not those methods' own minima or saddles. RPBE has no dispersion term, so can put a state that dispersion binds, as it does a large adsorbed molecule, far too high.", "search": "Each changed surface was searched with the potential PET-MAD-S 1.6, learned from r²SCAN without spin, with D3(BJ) added, in 144 to 480 relaxations from random starts, short hot dynamics, ligands placed anew and hops of anions. Only forms in which every ligand is whole and bonded to the reacting atom, and no other metal atom has moved by over 1.6 Å, were counted. Those counts include a deeper search, from new starts and with more moves of anions, for the surface without its Ba atom and 2 F. The vacancy was also searched without the limit on moves, which gained 0.1 eV at most. Molecules' shapes and spins were searched with the learned potential OrbMol-v2. DFT relaxed the lowest one or few of each, and its own lowest is given. A lower form may exist.", "crystal": "The bulk crystal is BaF₂ in the space group Fm-3m, relaxed in r²SCAN+rVV10, with a 6×6×6 mesh of k-points."}, "known_errors": ["This sort of step hasn't been checked against measurements on surfaces.", "A search with twice the effort and another seed led DFT to a form of one of the changed surfaces over 0.1 eV lower in 11 of 46 repeated cases (by up to 1.33 eV). Those repeats were made without any deeper search. On halides, slabs with 1.5 to 2.1 times the atoms changed 12 cases' energies by 0.076 eV on average (2.1% of their mean size), and by at most 0.22. VASP, on the same structures and where it found the same total moments, changed 26 cases' energies by 0.035 eV on average (1.3% of their mean size), and by at most 0.18. A finer k-mesh changed 24 cases' energies by 0.007 eV on average (0.2% of their mean size), and by at most 0.08.", "With two or more ligands on the atom, one search alone can miss a far lower form. ", "Molecules and crystals passed our check of the changes between like cases, against measured or tabulated enthalpies, which include the vibrations that these energies lack. r²SCAN+rVV10's mean errors, with their shares of the enthalpies' mean size, were 0.17 eV (5%) for 19 sublimations of halides, 0.10 eV (9%) for 13 gaseous dimers and adducts, 0.31 eV (33%) for 9 gas reactions that each exchange two to four F for Cl (half of it from InF₃ alone) and 0.33 eV (35%) for 4 reactions that form gaseous acetylacetonates. In the first two groups its values mostly lie above the enthalpies. On r²SCAN+rVV10's structures the four shares were 4, 8, 50 and 52% in HSE06-D3(BJ); 11, 10, 39 and 46% in rev-vdW-DF2; 43, 42, 41 and 53% in RPBE; 4, 5, 35 and 24% in ωB97M-V.", "Energies are electronic ones, extrapolated to no smearing, with no zero-point, thermal or entropy terms and no spin–orbit coupling. They hold for this slab and coverage, and the slab's size wasn't varied for this case.", "These are differences between minima. No barrier was calculated, nor any decomposition of the ligands, and each gas is the one written molecule, though some would condense or form larger ones."], "values": [{"quantity": "energy for the atom to leave as its plain halide", "definition": "[the starting surface] → [the surface without its Ba atom and 2 F] + BaF₂", "eV": {"r²SCAN+rVV10": 5.99, "HSE06-D3(BJ)": 5.87, "rev-vdW-DF2": 5.5, "RPBE": 4.29, "ωB97M-V": 6.19}, "agreement": "The 4 methods with dispersion agree on the sign, and span 0.69 eV, or 12% of r²SCAN+rVV10's value. RPBE, without dispersion, has the same sign as r²SCAN+rVV10."}, {"quantity": "energy of the whole removal from this site", "definition": "[the starting surface] + 2 PMe₃ → [the surface without its Ba atom and 2 F] + BaF₂(PMe₃)₂", "eV": {"r²SCAN+rVV10": 4.78, "HSE06-D3(BJ)": 4.64, "rev-vdW-DF2": 4.43, "RPBE": 3.76, "ωB97M-V": 5.0}, "agreement": "The 4 methods with dispersion agree on the sign, and span 0.57 eV, or 12% of r²SCAN+rVV10's value. RPBE, without dispersion, has the same sign as r²SCAN+rVV10."}, {"quantity": "energy of the whole removal from the bulk crystal", "definition": "[one Ba atom's share of the bulk crystal] + 2 PMe₃ → BaF₂(PMe₃)₂", "eV": {"r²SCAN+rVV10": 2.83, "HSE06-D3(BJ)": 2.79, "rev-vdW-DF2": 2.62, "RPBE": 2.25, "ωB97M-V": 2.96}, "agreement": "The 4 methods with dispersion agree on the sign, and span 0.34 eV, or 12% of r²SCAN+rVV10's value. RPBE, without dispersion, has the same sign as r²SCAN+rVV10."}], "notes": ["In 144 relaxations, from the site as it was prepared, the potential found no minimum for the Ba atom with 2 PMe₃ on it, or for a state on the way to it. Most often a ligand was no longer bonded to the reacting atom. So the values that need it aren't given."], "states": {"about": "All of these are r²SCAN+rVV10's, unless a key names another method. An atom's number is its place in the cell, and a bonded neighbour is any atom within about 1.3 times the sum of the covalent radii. A slab's gap and edges are those of the whole thin slab at its k-points, surface states and underside included, so they aren't the material's own. Where a molecule has no bound empty level, its LUMO is a state of its box. The dipole is the whole cell's, and is positive where its positive end is on top. Numbers differ from state to state. Positions are those of the reacting atom, its ligands and their bonded neighbours, or of the atoms around a vacancy, with the vacuum along +z.", "each": [{"state": "the starting surface", "formula": "Ba₂₇F₅₄", "bonded_neighbours_Å": {"Ba26": "F46 2.64, F64 2.64, F66 2.64, F72 2.64, F37 2.67, F51 2.67, F59 2.68"}, "bonds_that_tie_it_to_the_surface_Å": {"Ba26": [2.64, 2.64, 2.64, 2.64, 2.67, 2.67, 2.68]}, "bader_charges_e": {"Ba26": 1.72}, "gap_eV": {"r²SCAN+rVV10": 6.94, "HSE06-D3(BJ)": 7.97}, "band_edges_from_the_vacuum_eV": {"r²SCAN+rVV10": {"highest_filled": -7.68, "lowest_empty": -0.74}, "HSE06-D3(BJ)": {"highest_filled": -8.71, "lowest_empty": -0.74}}, "dipole_e_Å": 0.0, "positions_Å": "Ba26 4.36 7.55 13.90; F37 2.18 8.80 12.99; F46 4.36 7.55 11.26; F51 6.54 8.80 12.99; F59 4.36 5.03 12.99; F64 4.36 10.06 14.69; F66 2.18 6.29 14.70; F72 6.53 6.29 14.69"}, {"state": "the surface with 1 PMe₃ on its Ba atom", "formula": "Ba₂₇PC₃H₉F₅₄", "other_starts_relaxed_by_dft_lie_higher_by_eV": [0.09], "bonded_neighbours_Å": {"Ba26": "F46 2.65, F72 2.66, F37 2.67, F64 2.67, F66 2.67, F51 2.68, F59 2.68, P82 3.63"}, "bonds_that_tie_it_to_the_surface_Å": {"Ba26": [2.65, 2.66, 2.67, 2.67, 2.67, 2.68, 2.68]}, "ligands'_bonds_to_metal_atoms_Å": ["PMe₃: P82–Ba22 3.63, P82–Ba24 3.64, P82–Ba26 3.63"], "rise_from_its_starting_place_Å": 0.01, "bader_charges_e": {"Ba26": 1.71, "P82": 1.63, "sum over the ligands": 0.04}, "gap_eV": {"r²SCAN+rVV10": 4.85, "HSE06-D3(BJ)": 5.32}, "dipole_e_Å": 0.24}, {"state": "PMe₃", "formula": "PC₃H₉", "bader_charges_e": {"P1": 1.6}}, {"state": "the surface without its Ba atom and 2 F", "formula": "Ba₂₆F₅₂", "other_starts_relaxed_by_dft_lie_higher_by_eV": [0.3, 0.53], "bonded_neighbours_Å": {"F36": "Ba22 2.51, Ba24 2.61, Ba5 2.62", "F50": "Ba20 2.52, Ba26 2.61, Ba12 2.62", "F58": "Ba25 2.57, Ba19 2.57, Ba16 2.67", "F45": "Ba16 2.54, Ba5 2.54, Ba12 2.54", "F62": "Ba24 2.49, Ba26 2.49", "Ba22": "F36 2.51, F52 2.56, F28 2.57, F65 2.59, F43 2.64, F67 2.64", "Ba20": "F50 2.52, F52 2.55, F51 2.57, F64 2.59, F69 2.64, F67 2.64", "Ba25": "F56 2.52, F61 2.56, F58 2.57, F63 2.59, F66 2.63, F43 2.64"}, "gap_eV": {"r²SCAN+rVV10": 5.94, "HSE06-D3(BJ)": 6.9}, "dipole_e_Å": 0.22, "positions_Å": "Ba20 8.79 7.68 13.81; Ba22 13.00 7.68 13.81; Ba25 15.29 3.61 13.82; F36 15.06 8.87 12.99; F45 17.43 7.53 10.93; F50 6.73 8.87 12.99; F58 17.43 4.80 13.03; F62 17.43 10.73 15.13"}, {"state": "BaF₂(PMe₃)₂", "formula": "BaP₂C₆H₁₈F₂", "other_starts_relaxed_by_dft_lie_higher_by_eV": [0.05], "bonded_neighbours_Å": {"Ba1": "F2 2.27, F3 2.28, P4 3.36, P17 3.40"}, "bader_charges_e": {"Ba1": 1.59, "F2": -0.82, "F3": -0.83, "P4": 1.6, "P17": 1.59}, "homo_lumo_gap_eV": {"r²SCAN+rVV10": 4.91, "HSE06-D3(BJ)": 5.14}, "positions_Å": "Ba1 10.06 6.43 8.85; F2 11.41 6.73 10.65; F3 7.83 6.55 9.30; P4 8.46 9.31 8.18; C5 6.87 8.88 7.39; C6 7.90 9.71 9.87; C7 8.76 10.99 7.49; H8 6.53 7.94 7.83; H9 7.01 8.73 6.31; H10 6.12 9.66 7.55; H11 7.10 10.45 9.86; H12 8.73 10.09 10.47; H13 7.54 8.78 10.32; H14 7.89 11.64 7.63; H15 8.98 10.92 6.43; H16 9.62 11.45 7.98; P17 12.62 8.64 8.49; C18 13.36 9.85 7.33; C19 12.06 9.74 9.84; C20 14.12 7.92 9.27; H21 12.57 10.46 6.89; H22 13.88 9.33 6.53; H23 14.07 10.51 7.84; H24 12.86 10.40 10.18; H25 11.23 10.36 9.50; H26 11.72 9.12 10.67; H27 13.78 7.29 10.10; H28 14.78 8.69 9.65; H29 14.66 7.30 8.55"}, {"state": "BaF₂", "formula": "BaF₂", "bonded_neighbours_Å": {"Ba1": "F3 2.21, F2 2.21"}, "bader_charges_e": {"Ba1": 1.63, "F3": -0.81}}]}, "run_times": ["r²SCAN+rVV10 relaxation in our DFT code, with the learned potential PET-MAD choosing the steps, 9 runs (78 to 94 atoms): 27 to 71 s each on 16 vCPUs (AMD EPYC).", "r²SCAN+rVV10 single point in our DFT code, with a search for lower electronic states, 9 runs (78 to 94 atoms): 38 to 115 s each on 16 vCPUs (AMD EPYC, Intel Xeon 6975P-C).", "search for low forms with the learned potential PET-MAD and D3(BJ), 6 runs (78 to 94 atoms): 608 to 1,252 s each on 16 vCPUs (AMD EPYC, Intel Xeon).", "search for low forms with the learned potential PET-MAD and D3(BJ) (81 atoms): 1,353 s on 32 vCPUs (AMD EPYC).", "rev-vdW-DF2 single point in our DFT code, with a search for lower electronic states, 4 runs (78 to 94 atoms): 28 to 80 s each on 16 vCPUs (AMD EPYC, Intel Xeon).", "RPBE single point in our DFT code, with a search for lower electronic states, 4 runs (78 to 94 atoms): 19 to 55 s each on 16 vCPUs (AMD EPYC, Intel Xeon 6975P-C).", "HSE06-D3(BJ) single point in our DFT code, with a search for lower electronic states, 2 runs (78 to 81 atoms): 11 to 14 s each on one H200.", "ωB97M-V single point in our DFT code, with a search for lower electronic states, 3 runs (78 to 81 atoms): 24 to 29 s each on one H200.", "HSE06-D3(BJ) single point in our DFT code, with a search for lower electronic states, 2 runs (78 to 94 atoms): 15 to 16 s each on one H100.", "ωB97M-V single point in our DFT code, with a search for lower electronic states (94 atoms): 35 s on one H100.", "search for a molecule's low forms with the learned potential OrbMol-v2, 3 runs (3 to 29 atoms): 9 to 181 s each on 8 vCPUs (AMD EPYC).", "r²SCAN+rVV10 relaxation of a molecule in our DFT code, with the learned potential OrbMol-v2 choosing the steps, 4 runs (3 to 29 atoms): 15 to 128 s each on 16 vCPUs (AMD EPYC, Intel Xeon).", "r²SCAN+rVV10 single point of a molecule in our DFT code, with a search for lower electronic states, 2 runs (3 to 13 atoms): 32 to 38 s each on 8 vCPUs (AMD EPYC).", "rev-vdW-DF2 single point of a molecule in our DFT code, with a search for lower electronic states, 2 runs (3 to 13 atoms): 19 to 22 s each on 8 vCPUs (AMD EPYC).", "RPBE single point of a molecule in our DFT code, with a search for lower electronic states, 2 runs (3 to 13 atoms): 9 to 13 s each on 8 vCPUs (AMD EPYC).", "HSE06-D3(BJ) single point of a molecule in our DFT code, with a search for lower electronic states, 2 runs (3 to 13 atoms): 23 to 32 s each on 8 vCPUs (AMD EPYC).", "ωB97M-V single point of a molecule in our DFT code, with a search for lower electronic states, 2 runs (3 to 13 atoms): 58 to 83 s each on 8 vCPUs (AMD EPYC).", "r²SCAN+rVV10 single point of a molecule in our DFT code, with a search for lower electronic states, 2 runs (29 atoms): 77 to 88 s each on 16 vCPUs (Intel Xeon, Intel Xeon 6975P-C).", "rev-vdW-DF2 single point of a molecule in our DFT code, with a search for lower electronic states (29 atoms): 57 s on 16 vCPUs (Intel Xeon).", "RPBE single point of a molecule in our DFT code, with a search for lower electronic states (29 atoms): 54 s on 16 vCPUs (Intel Xeon).", "HSE06-D3(BJ) single point of a molecule in our DFT code, with a search for lower electronic states (29 atoms): 13 s on one H100.", "ωB97M-V single point of a molecule in our DFT code, with a search for lower electronic states (29 atoms): 23 s on one H100.", "r²SCAN+rVV10 single point of the bulk crystal in our DFT code, with a search for lower electronic states (3 atoms): 4 s on 16 vCPUs (AMD EPYC).", "rev-vdW-DF2 single point of the bulk crystal in our DFT code, with a search for lower electronic states (3 atoms): 3 s on 16 vCPUs (AMD EPYC).", "RPBE single point of the bulk crystal in our DFT code, with a search for lower electronic states (3 atoms): 4 s on 16 vCPUs (AMD EPYC).", "HSE06-D3(BJ) single point of the bulk crystal in our DFT code, with a search for lower electronic states (3 atoms): 32 s on 16 vCPUs (AMD EPYC).", "ωB97M-V single point of the bulk crystal in our DFT code, with a search for lower electronic states (3 atoms): 19 s on one H200."]}